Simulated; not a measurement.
{"formula": "La2MgHfO6", "space_group": "P2_1/c", "property": "Seebeck coefficient against doping and temperature", "of": {"carriers": "holes"}, "method": {"name": "Boltzmann equation at a constant relaxation time, on r²SCAN's bands with spin–orbit coupling", "program": "The DFT code and BoltzTraP2 26.3.1", "known_error": "In our only tests with gaps over 1 eV in r²SCAN, on three oxides and TiCoSb, whose gaps reach 2.2 eV, it fell short of all 14 measured coefficients, typically by a third. Our checks add no k-points between the lines that a note describes, so a value can occasionally be off by several times what they show, above all where many bands cross near an edge, as in a supercell."}, "notes": ["Each mass is that of one parabolic band with as many holes and the same conductivity or Seebeck coefficient.", "The values without an axis are for grains of all orientations side by side. In so low a symmetry the axes are the conductivity's principal ones, which are found anew at each doping and temperature.", "While one sign of carrier conducts, the coefficient depends on how the relaxation time changes with energy, and not on its length. The second set of values has scattering in proportion to the density of states, which in doped crystals missed measurements by more, nearly always falling short, and sometimes had the wrong sign.", "Doping only moves the Fermi level in the static crystal's bands, which is crude at 10²¹ per cm³. Phonon drag and polarons are left out, and whether the crystal can be so doped or so heated isn't calculated.", "The remaining notes are on the crystal's structure and ground state.", "The gap in r²SCAN is typically 20 to 30% too narrow, by our tests."], "caution": "Some of these results are doubtful; see the notes after them.", "structure": {"cell": {"a": 5.66, "b": 5.761, "c": 9.833, "beta": 124.92}, "sites": [["La", "4e", 0.2384, 0.0419, 0.7489], ["Mg", "2a", 0, 0, 0], ["Hf", "2d", 0.5, 0, 0.5], ["O", "4e", 0.1581, 0.2042, 0.451], ["O", "4e", 0.2443, 0.7079, 0.4484], ["O", "4e", 0.3463, 0.0296, 0.2516]], "relaxed_in": "r²SCAN", "starting_structure": "a calculated one from the Alexandria database"}, "values": {"net_doping_per_cm3": [1e+18, 1e+19, 1e+20, 1e+21], "seebeck_coefficient_microvolt_per_K": {"300 K": [701, 503, 309, 141], "600 K": [811, 613, 415, 224], "900 K": [864, 666, 468, 273]}, "seebeck_coefficient_with_scattering_by_density_of_states_microvolt_per_K": {"300 K": [618, 420, 225, 54], "600 K": [733, 535, 337, 148], "900 K": [801, 602, 404, 212]}, "seebeck_coefficient_by_axis_microvolt_per_K": {"best conducting": {"300 K": [689, 491, 297, null], "600 K": [802, 604, 407, 223], "900 K": [860, 661, 463, 267]}, "second": {"300 K": [710, 512, 318, null], "600 K": [811, 613, 415, 217], "900 K": [858, 659, 461, 266]}, "third": {"300 K": [715, 517, 322, 150], "600 K": [831, 632, 435, 245], "900 K": [889, 690, 492, 297]}}, "conductivity_over_relaxation_time_1e18_per_ohm_m_s": {"300 K": [0.0078, 0.078, 0.75, 5.7], "600 K": [0.0039, 0.039, 0.39, 3.5], "900 K": [0.0027, 0.027, 0.27, 2.5]}, "conductivity_over_relaxation_time_by_axis_1e18_per_ohm_m_s": {"best conducting": {"300 K": [0.011, 0.11, 1.0, 7.2], "600 K": [0.0049, 0.049, 0.48, 4.3], "900 K": [0.0033, 0.033, 0.33, 3.1]}, "second": {"300 K": [0.0093, 0.093, 0.9, 7.1], "600 K": [0.0049, 0.049, 0.48, 4.2], "900 K": [0.0032, 0.032, 0.32, 3.0]}, "third": {"300 K": [0.0035, 0.035, 0.34, 2.7], "600 K": [0.002, 0.02, 0.2, 1.8], "900 K": [0.0015, 0.015, 0.15, 1.4]}}, "fermi_level_below_the_valence_band_top_eV": {"300 K": [-0.15, -0.09, -0.03, 0.04], "600 K": [-0.38, -0.26, -0.14, -0.01], "900 K": [-0.63, -0.45, -0.27, -0.09]}, "conductivity_mass_in_electron_masses": {"300 K": [3.6, 3.6, 3.8, 5.0], "600 K": [7.2, 7.2, 7.3, 8.2], "900 K": [11, 11, 11, 11]}, "seebeck_mass_in_electron_masses": {"300 K": [5.0, 5.0, 5.1, 5.6], "600 K": [5.8, 5.8, 5.9, 5.9], "900 K": [5.9, 5.9, 5.9, 5.9]}, "highest_power_factor_over_relaxation_time_1e10_W_per_m_K2_s": {"300 K": 11, "600 K": 17, "900 K": 19}, "doping_at_that_power_factor_per_cm3": {"300 K": 7e+20, "600 K": 1e+21, "900 K": 1e+21}, "seebeck_coefficient_at_that_power_factor_microvolt_per_K": {"300 K": 163, "600 K": 224, "900 K": 273}, "gap_of_these_bands_eV": 4.99}, "ground_state": {"method": "r²SCAN", "program": "dft", "energy_above_hull_meV_per_atom": 0, "magnetic_order": "none"}, "notes_on_the_results": {"notes": ["The bands have a gap of 4.99 eV, against a gap of 4.99 eV without spin–orbit coupling. r²SCAN puts empty f bands too low and filled ones too high, so these results would be unreliable if the narrow f bands of La lay near a band edge, which this calculation doesn't tell.", "Within 0.3 eV of their top, the valence bands have maxima at Γ (one valley), at the zone-boundary point k = (0.5, 0, 0) (one valley), at Γ (one valley, 0.06 eV lower), at the zone-boundary point k = (0, 0.5, 0) (one valley, 0.07 eV lower) and further off at other points. Here k is in the reciprocal axes of the conventional cell. Valleys with a barrier of under 15 meV between them count as one. Where two bands cross, the interpolation can make the crossing look like a valley.", "The sums count the calculated bands' states within 1.2 eV of the band edges, with BoltzTraP2's limit on the Fermi function's argument (fd._FD_XMAX) set to 60. For the second set, our script finds the mean squared velocity at each energy in bins of 0.005 meV, on up to eight randomly shifted k-meshes.", "BoltzTraP2 interpolated the bands from 327 k-points that symmetry leaves distinct, and misses further points near the edges by about 1 meV. The crystal's lattice planes lie up to 8.1 Å apart, so each k-point near a band edge was put on a line of 12 across the zone, at right angles to those planes. As a check, the sums were repeated with lines of half as many, and with a Fourier series that is smoother from one line to the next, each time with other random shifts. That changes the given tables of Seebeck coefficients and conductivities by 4% or less, with a coefficient's size taken as at least 86 μV/K and at most 500. Any that it changes by over 5%, or doesn't give, is null, as is an axis's coefficient wherever its conductivity is. So is any mass or power factor that rests on one, or itself changes by over 10%, or whose best doping isn't settled.", "The highest power factor is sought among the dopings of 10¹⁷ to 10²¹ per cm³ that give the coefficient the carriers' own sign, and leave the Fermi level within 0.5 eV of the gap. At 600 and 900 K it is still rising at one of those limits."]}, "run_times": {"this_property": ["r²SCAN+SOC single point with band energies, 2 runs (20 atoms, 36 k-points): 20 s (bands at 59 k-points) and 45 s (bands at 48 k-points) on 16 vCPUs.", "r²SCAN+SOC single point with band energies, 2 runs (20 atoms, 36 k-points, bands at 125 k-points): 2.0 to 3.4 min each on 16 vCPUs (Intel Xeon).", "BoltzTraP2, band interpolation and Boltzmann transport, 3 runs (20 atoms, 36 bands): from 52 s to 64 s (both of those: 327 irreducible k-points) on 4 vCPUs (AMD EPYC), summing to 2.8 min.", "BoltzTraP2, band interpolation and search for valleys (20 atoms, 36 bands, 83 irreducible k-points): 2 s on 4 vCPUs (Intel Xeon).", "Together these used 1.9 vCPU-hours."]}}